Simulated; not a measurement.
{"formula": "Ba2GeTe3", "space_group": "C2/c", "property": "orbital make-up of the electronic states", "method": {"name": "r²SCAN+rVV10, with Löwdin's projections of the states", "program": "our DFT code", "known_error": "In our tests on 61 crystals, our DFT code and VASP agreed within 0.05 eV on a centre and 1 point on a share nine times in ten, but another choice of orbitals often changes a share by 10 to 60% of itself, and typically moves a centre by 0.1 eV, or by 0.3 for an early metal's d and 0.7 for a metal's p."}, "notes": ["Our DFT code projects the states on free atoms' orbitals, made orthogonal by Löwdin's method, and our own script averages over energy, so counts and shares are approximate.", "A shell's centre is the mean energy of the middle 80% of its filled states, over all its element's atoms, and its marks are the means around their 10% and 90% points. Its count includes its share of the bonds, so a formally empty shell has one too.", "Energies are from the valence-band top, and states are counted down to −17 eV. A shell may have gaps between its marks, so its centre is a mean and needn't be a level. Weight in a distant band can pull a mark far out, and the centre too.", "The shares of the highest filled and the lowest empty state are means over any states that are degenerate with them. Those within 0.3 eV can differ, since a flatter band nearby can outweigh that state.", "The rest of the states lies in shells that aren't named, such as most elements' outer s, or in no orbital, as between the atoms. Most metals' empty p shells aren't projected on, so their neighbours' counts and shares take in part of that weight.", "The empty d shell of Ba is projected on for the shares, and not for the counts.", "The d shell of Ba is wide enough to take in part of the neighbours' states, so its weight in the filled states can be too high.", "These states are calculated without spin–orbit coupling, which would split Ba 5p and Te 5p.", "The remaining notes are on the crystal's structure and ground state.", "The gap in r²SCAN+rVV10 is typically 20 to 30% too narrow, by our tests."], "values": {"filled_shells": {"Ba 5p": {"electrons_per_atom": 6.0, "centre_eV": -12.78, "lower_mark_eV": -13.0, "upper_mark_eV": -12.2}, "Ge 4s": {"electrons_per_atom": 1.9, "centre_eV": -6.6, "lower_mark_eV": -10.1, "upper_mark_eV": -0.6}, "Ge 4p": {"electrons_per_atom": 2.0, "centre_eV": null, "lower_mark_eV": null, "upper_mark_eV": -1.2}, "Te 5s": {"electrons_per_atom": 1.8, "centre_eV": -9.86, "lower_mark_eV": -11.1, "upper_mark_eV": -8.5}, "Te 5p": {"electrons_per_atom": 5.0, "centre_eV": -1.3, "lower_mark_eV": -3.0, "upper_mark_eV": -0.4}}, "shares_within_0.3_eV_of_the_valence_band_top_percent": {"Te 5p": 68, "Ge 4s": 13, "Ba 5d": 12, "Ge 4p": 3, "the rest": 3}, "shares_within_0.3_eV_of_the_conduction_band_bottom_percent": {"Ba 5d": 57, "Ge 4p": 26, "Te 5p": 7, "Te 5s": 3, "the rest": 7}, "shares_of_the_highest_filled_state_percent": {"Te 5p": 73, "Ge 4s": 13, "Ba 5d": 7, "Ge 4p": 3, "Te 5s": 1, "the rest": 3}, "shares_of_the_lowest_empty_state_percent": {"Ba 5d": 69, "Ge 4p": 18, "Te 5p": 4, "Te 5s": 2, "the rest": 7}}, "structure": {"cell": {"a": 15, "b": 6.908, "c": 9.44, "beta": 108.35}, "sites": [["Ba", "8f", 0.1721, 0.0013, 0.0859], ["Ge", "4e", 0, 0.4563, 0.25], ["Te", "4e", 0, 0.0591, 0.25], ["Te", "8f", 0.1467, 0.4991, 0.5735]], "relaxed_in": "r²SCAN+rVV10", "starting_structure": "a calculated one from the Alexandria database"}, "ground_state": {"method": "r²SCAN+rVV10", "program": "our DFT code", "energy_above_hull_meV_per_atom": 134, "magnetic_order": "none"}, "notes_on_the_results": {"notes": ["Part of Ge 4p lies far down, among the s bands, which pull its lower mark down to −8.1 eV, and can pull its centre too, which comes out at −2.61 eV, so neither is given as a value.", "The highest energy at which Ba 5p holds most of the states is −12.62 eV, and the next band begins 1.75 eV above that."]}, "run_times": {"this_property": ["Our DFT code, r²SCAN+rVV10 single point with density of states, 2 runs (12 atoms, 48 k-points, 567-point k-mesh for the density of states): 53 to 55 s each on 16 vCPUs (AMD EPYC).", "Of these, the runs added for the analysis of the shells (methods run: r²SCAN+rVV10) used 15 vCPU-minutes.", "Of these, the runs added for the analysis of the band edges (methods run: r²SCAN+rVV10) used 14 vCPU-minutes.", "A calculation may also rest on runs that weren't added for it."]}}